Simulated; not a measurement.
{"material": "Fm-3m Ag(100) on Pmmn Cu₃Sn(001)", "family": "joints between two conductors", "design": {"substrate": "Cu3Sn", "film": "Ag", "fit": 1}, "method": "One abrupt interface between two stoichiometric slabs in vacuum, at 0 K, with the film strained to the substrate. Indices are on the axes of each space group's standard setting. Each crystal was relaxed beforehand in r²SCAN+rVV10 in VASP. The learned potential PET-MAD ranked its faces and endings, and with D3 chose the arrangement, and but for magnetic metals and some other magnets set the film's thinning and inner displacements and each slab's far face, which DFT holds as they are. r²SCAN+rVV10 in our DFT code (PAW, 480 eV, dipole correction) relaxed up to 6 Å on each side of the interface, and the same atoms of each slab alone, for up to three pairs of endings. The values are those of the pair with the highest work of separation less the cost of its two cuts, which is the potential's less what the bare slabs gain in DFT.", "check_against_measurements": {"summary": "The works were compared with published values for 30 pairs. The 6 pairs of solid elements, whose values rest on estimated surface energies, were 0.27 J/m² off (root mean square), but the 24 of a metal on a carbide, nitride or boride, mostly measured as liquid drops and then raised by 28% (the median by which the solid metals' calculated surface energies exceed their liquids' measured surface tensions), were 1.3 J/m² too high on average, and their differences hardly beat predicting none (1.15 against 1.26 J/m²). The work functions of 41 faces, nearly all of elements, were 0.31 eV off, and 0.11 eV too low on average. Works between other compounds, and the distance, are unchecked. About a fifth of the library was added after this comparison: most of its magnets, ordered alloys and semimetals, every crystal of over 24 atoms, and those with Pr, Nd or a noble gas.", "properties": {"work of separation": {"bar": "missed, with an error in a change of 1.18 J/m², against a bar of 0.45 and 1.44 for predicting no change", "least_change_taken_as_resolved": "1.45 J/m²"}, "contact potential": {"bar": "missed, with an error in a change of 0.41 eV, against a bar of 0.30 and 0.82 for predicting no change", "least_change_taken_as_resolved": "0.45 eV"}}}, "warnings": ["Nothing tests how far the two crystals would react in time, or whether this interface could be grown. Other faces, endings or oxygen contents can give very different values."], "substrate": {"formula": "Cu3Sn", "space_group": "Pmmn", "lattice_lengths_A": [4.282, 5.459, 4.757], "face": "(001)", "cells_in_the_ending": 1, "outer_planes_before_relaxing": "CuSn, Cu₂ at 0.9 Å, Cu₂ at 2.4 Å", "on_the_relaxed_bare_face": "each element's outermost atom lies at a depth of 0.0 Å for Sn and 0.5 Å for Cu", "bare_work_function_eV": 4.64}, "film": {"formula": "Ag", "space_group": "Fm-3m", "lattice_lengths_A": [4.083, 4.083, 4.083], "face": "(100)", "cells_in_the_ending": 1, "outer_planes_before_relaxing": "Ag, Ag at 2.0 Å", "note": "The lattice lengths are the unstrained crystal's, and the bare levels the strained film's.", "bare_work_function_eV": 4.33}, "fit": "8 cells of Ag(100) on 3 of Cu₃Sn(001), with [001] along [100], in 70.1 Å² and 120 atoms; the film is strained by +4.9% and +0.3% in the plane and −3.2% along its normal", "values": {"work_of_separation_J_per_m2": 1.82, "shortest_distance_across_A": 2.55, "contact_potential_eV": -0.31}, "standard_errors": {}, "definitions": {"work_of_separation_J_per_m2": "The energy to part the interface into two relaxed slabs, with the film still strained.", "shortest_distance_across_A": "The shortest distance between an atom of the substrate and one of the film.", "contact_potential_eV": "The film's work function less the substrate's, on the bare faces that join."}, "search": ["the learned potential PET-MAD, with D3's dispersion, relaxed 32 placings, and has a work of separation of 2.00 J/m² for this one", "Cu₃Sn ends, before relaxing and in one cell of its face, in CuSn, Cu₂ at 0.9 Å, Cu₂ at 2.4 Å"], "other_endings": [], "bonding": "shortest distance across 2.55 Å (Ag–Cu, the film's atom first); contacts within 1.17 times their covalent radii and 0.7 Å of both atoms' shortest: Ag–Cu 18.5 per nm² at 2.55–3.11 Å, Ag–Sn 10.0 per nm² at 2.60–2.96 Å", "structure": {"cell_A": [[4.282, 0.0, 0.0], [0.0, 16.378, 0.0], [0.0, 0.0, 38.4]], "symbols": "Sn Cu Cu Cu Cu Cu Cu Sn Sn Cu Cu Cu Cu Cu Cu Sn Sn Cu Cu Cu Cu Cu Cu Sn Sn Cu Cu Cu Cu Cu Cu Sn Sn Cu Cu Cu Cu Cu Cu Sn Sn Cu Cu Cu Cu Cu Cu Sn Sn Cu Cu Cu Cu Cu Cu Sn Sn Cu Cu Cu Cu Cu Cu Sn Sn Cu Cu Cu Cu Cu Cu Sn Ag Ag Ag Ag Ag Ag Ag Ag Ag Ag Ag Ag Ag Ag Ag Ag Ag Ag Ag Ag Ag Ag Ag Ag Ag Ag Ag Ag Ag Ag Ag Ag Ag Ag Ag Ag Ag Ag Ag Ag Ag Ag Ag Ag Ag Ag Ag Ag", "substrate_atoms": 72, "positions_from_the_learned_potential_A": [[2.14, 0.0, 6.9], [2.14, 2.73, 7.31], [4.28, 4.07, 7.83], [0.0, 1.39, 7.83], [2.14, 4.15, 9.35], [2.14, 1.31, 9.35], [4.28, 0.0, 9.97], [0.0, 2.73, 10.21], [2.14, 0.0, 11.71], [2.14, 2.73, 11.9], [0.0, 4.08, 12.59], [0.0, 1.38, 12.59], [2.14, 4.11, 14.07], [2.14, 1.35, 14.07], [0.0, 16.37, 14.75], [4.28, 2.7, 14.92], [2.14, 0.07, 16.44], [2.14, 2.7, 16.72], [0.0, 4.02, 17.2], [4.28, 1.39, 17.38], [2.13, 4.14, 18.84], [2.13, 1.27, 19.09], [4.28, 16.31, 19.46], [4.27, 2.84, 19.64], [2.14, 5.46, 6.9], [2.14, 8.19, 7.31], [4.28, 9.53, 7.83], [0.0, 6.85, 7.83], [2.14, 9.61, 9.35], [2.14, 6.77, 9.35], [4.28, 5.46, 9.97], [0.0, 8.19, 10.21], [2.14, 5.46, 11.71], [2.14, 8.19, 11.9], [0.0, 9.54, 12.59], [0.0, 6.84, 12.59], [2.14, 9.57, 14.07], [2.14, 6.81, 14.07], [4.28, 5.46, 14.76], [0.0, 8.22, 14.92], [2.14, 5.45, 16.46], [2.14, 8.22, 16.71], [0.0, 9.55, 17.39], [4.28, 6.9, 17.18], [2.13, 9.65, 19.07], [2.13, 6.78, 18.8], [4.28, 5.46, 19.16], [4.27, 8.07, 19.62], [2.14, 10.92, 6.9], [2.14, 13.65, 7.31], [4.28, 14.99, 7.83], [0.0, 12.31, 7.83], [2.14, 15.07, 9.35], [2.14, 12.23, 9.35], [4.28, 10.92, 9.97], [0.0, 13.65, 10.21], [2.14, 10.92, 11.71], [2.14, 13.65, 11.9], [0.0, 15.0, 12.59], [0.0, 12.3, 12.59], [2.14, 15.03, 14.07], [2.14, 12.27, 14.07], [4.28, 10.93, 14.75], [0.0, 13.65, 14.9], [2.14, 10.85, 16.44], [2.14, 13.65, 16.6], [4.28, 15.08, 17.17], [4.28, 12.22, 17.19], [2.14, 15.09, 18.71], [2.14, 12.2, 18.72], [4.27, 10.99, 19.51], [0.01, 13.66, 19.38], [4.23, 3.33, 31.5], [2.09, 3.33, 29.56], [4.24, 3.33, 27.58], [2.09, 3.33, 25.58], [4.23, 3.31, 23.61], [2.11, 3.34, 21.55], [4.23, 7.42, 31.5], [2.09, 7.42, 29.56], [4.24, 7.42, 27.58], [2.1, 7.41, 25.59], [4.24, 7.45, 23.59], [2.11, 7.42, 21.53], [2.09, 5.37, 31.5], [4.23, 5.37, 29.56], [2.09, 5.37, 27.58], [4.24, 5.38, 25.58], [2.09, 5.38, 23.6], [4.24, 5.37, 21.7], [4.23, 11.52, 31.5], [2.09, 11.51, 29.56], [4.24, 11.52, 27.58], [2.09, 11.5, 25.65], [4.23, 11.49, 23.76], [2.11, 11.57, 21.35], [2.09, 9.47, 31.5], [4.23, 9.47, 29.56], [2.09, 9.47, 27.58], [4.24, 9.43, 25.62], [2.09, 9.5, 23.63], [4.24, 9.64, 21.79], [4.23, 15.61, 31.5], [2.09, 15.61, 29.56], [4.24, 15.61, 27.58], [2.09, 15.63, 25.64], [4.23, 15.62, 23.7], [2.1, 15.58, 21.35], [2.09, 13.56, 31.5], [4.23, 13.56, 29.56], [2.09, 13.56, 27.58], [4.24, 13.57, 25.64], [2.09, 13.57, 23.7], [4.23, 13.51, 21.97], [2.09, 1.28, 31.5], [4.23, 1.28, 29.56], [2.09, 1.28, 27.58], [4.23, 1.3, 25.61], [2.09, 1.24, 23.61], [4.22, 1.16, 21.77]], "relaxed_positions_A": [[2.14, 0.0, 6.9], [2.14, 2.73, 7.31], [4.28, 4.07, 7.83], [0.0, 1.39, 7.83], [2.14, 4.15, 9.35], [2.14, 1.31, 9.35], [4.28, 0.0, 9.97], [0.0, 2.73, 10.21], [2.14, 0.0, 11.71], [2.14, 2.73, 11.9], [0.0, 4.08, 12.59], [0.0, 1.38, 12.59], [2.14, 4.11, 14.07], [2.14, 1.35, 14.07], [-0.0, 16.37, 14.73], [4.28, 2.71, 14.96], [2.14, 0.06, 16.45], [2.14, 2.7, 16.74], [-0.0, 4.02, 17.25], [4.28, 1.39, 17.41], [2.14, 4.14, 18.86], [2.14, 1.28, 19.04], [4.28, 16.33, 19.5], [4.27, 2.82, 19.68], [2.14, 5.46, 6.9], [2.14, 8.19, 7.31], [4.28, 9.53, 7.83], [0.0, 6.85, 7.83], [2.14, 9.61, 9.35], [2.14, 6.77, 9.35], [4.28, 5.46, 9.97], [0.0, 8.19, 10.21], [2.14, 5.46, 11.71], [2.14, 8.19, 11.9], [0.0, 9.54, 12.59], [0.0, 6.84, 12.59], [2.14, 9.57, 14.07], [2.14, 6.81, 14.07], [4.28, 5.46, 14.75], [-0.0, 8.21, 14.96], [2.14, 5.46, 16.48], [2.14, 8.22, 16.73], [-0.0, 9.54, 17.42], [4.28, 6.89, 17.23], [2.14, 9.64, 19.03], [2.14, 6.78, 18.83], [4.28, 5.46, 19.21], [4.27, 8.09, 19.66], [2.14, 10.92, 6.9], [2.14, 13.65, 7.31], [4.28, 14.99, 7.83], [0.0, 12.31, 7.83], [2.14, 15.07, 9.35], [2.14, 12.23, 9.35], [4.28, 10.92, 9.97], [0.0, 13.65, 10.21], [2.14, 10.92, 11.71], [2.14, 13.65, 11.9], [0.0, 15.0, 12.59], [0.0, 12.3, 12.59], [2.14, 15.03, 14.07], [2.14, 12.27, 14.07], [4.28, 10.93, 14.73], [-0.0, 13.65, 14.94], [2.14, 10.87, 16.45], [2.14, 13.65, 16.66], [4.28, 15.09, 17.21], [4.28, 12.21, 17.23], [2.14, 15.1, 18.76], [2.14, 12.2, 18.78], [4.28, 10.97, 19.54], [0.01, 13.66, 19.41], [4.23, 3.33, 31.53], [2.09, 3.32, 29.6], [4.24, 3.32, 27.61], [2.1, 3.33, 25.61], [4.24, 3.31, 23.65], [2.11, 3.38, 21.58], [4.23, 7.42, 31.53], [2.09, 7.42, 29.6], [4.24, 7.42, 27.61], [2.1, 7.41, 25.61], [4.24, 7.45, 23.62], [2.11, 7.36, 21.55], [2.09, 5.37, 31.53], [4.23, 5.37, 29.6], [2.09, 5.37, 27.61], [4.24, 5.38, 25.62], [2.1, 5.38, 23.65], [4.25, 5.37, 21.76], [4.23, 11.51, 31.53], [2.09, 11.51, 29.6], [4.24, 11.51, 27.61], [2.09, 11.5, 25.67], [4.23, 11.5, 23.79], [2.1, 11.53, 21.37], [2.09, 9.47, 31.53], [4.23, 9.47, 29.6], [2.09, 9.47, 27.61], [4.24, 9.43, 25.65], [2.09, 9.48, 23.65], [4.23, 9.64, 21.84], [4.23, 15.61, 31.53], [2.09, 15.61, 29.6], [4.24, 15.61, 27.61], [2.09, 15.63, 25.65], [4.23, 15.61, 23.73], [2.1, 15.61, 21.38], [2.09, 13.56, 31.53], [4.23, 13.56, 29.6], [2.09, 13.56, 27.61], [4.23, 13.57, 25.67], [2.09, 13.56, 23.72], [4.23, 13.51, 22.0], [2.09, 1.28, 31.53], [4.23, 1.28, 29.6], [2.09, 1.28, 27.61], [4.24, 1.3, 25.64], [2.09, 1.26, 23.64], [4.23, 1.16, 21.82]], "largest_force_eV_per_A": 0.009}, "run_times": ["structure search with the learned potential PET-MAD and D3 (120 atoms): 154 s on 16 vCPUs (AMD EPYC).", "r²SCAN+rVV10 relaxation of a slab in our DFT code, 3 runs (48 to 120 atoms): 40 to 608 s each on 16 vCPUs (Intel Xeon).", "r²SCAN+rVV10 single point of a slab in our DFT code, 3 runs (48 to 120 atoms): 42 to 358 s each on 16 vCPUs (AMD EPYC)."]}